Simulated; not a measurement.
{"formula": "Sc3Sb2Te", "space_group": "Immm", "property": "Mössbauer parameters", "of": {"nucleus": "121Sb"}, "method": {"name": "r²SCAN+rVV10", "program": "dft", "known_error": "In our tests its isomer shifts missed 16 measured ones by 0.5 mm/s on average, and its quadrupole couplings missed 83 measured ones of various elements, three of them Sb's, by 10% in the median."}, "notes": ["The parameters are for atoms at rest. Velocities are for the γ ray of 37.13 keV. The coupling is eQVzz, for the ground level's tabulated quadrupole moment Q of −543 mb (Stone, IAEA, INDC(NDS)-0833, 2021).", "The isomer shift is against InSb, from the density at the nucleus by a straight line that is fitted to the measured shifts of 16 sites. In our tests that line put InSb itself at +0.47 mm/s, and not at zero. How well it ranks similar crystals hasn't been tested.", "Spin–orbit coupling is left out, which can move the gradients at and beside Sb and Te. In our tests it moved some heavy elements' by next to nothing, and Bi's in Bi₂Se₃ by over half."], "caution": "The crystal's structure or ground state is in some doubt; see the notes after the results.", "structure": {"cell": {"a": 4.144, "b": 5.854, "c": 12.445}, "sites": [["Sc", "2a", 0, 0, 0], ["Sc", "4i", 0, 0, 0.3267], ["Sb", "4j", 0.5, 0, 0.1648], ["Te", "2d", 0.5, 0, 0.5]], "relaxed_in": "r²SCAN+rVV10", "starting_structure": "a calculated one from the Alexandria database"}, "values": {"sites": {"Sb": {"isomer_shift_mm_per_s": 1.51, "quadrupole_coupling_mm_per_s": -0.45, "Vzz_1e21_V_per_m2": 1.03, "asymmetry": 0.5, "Vzz_axis": "along b (towards a neighbouring Sc)"}}}, "ground_state": {"method": "r²SCAN+rVV10", "program": "dft", "energy_above_hull_meV_per_atom": 14, "magnetic_order": "none"}, "notes_on_the_results": {"notes": ["By Löwdin's projections, Sb's valence shell holds 1.60 s and 4.12 p electrons, of which the p orbital along the axis of Vzz holds 1.37 electrons, and the two across it 1.37 each on average. These counts move charge from anions to cations, so they compare only between sites with like neighbours, and to about 0.03 electron. In our tests an imbalance of under 0.2 electron followed the gradient poorly. In a few test crystals an s electron was worth about −19 mm/s of shift, and a p electron +1.", "The remaining notes are on the crystal's structure and ground state.", "The crystal lies 14 meV per atom above another structure of this formula, one built by analogy with a form of Sc₃P₂Te, in space group P6_3/mmc."]}, "run_times": {"this_property": ["r²SCAN+rVV10 single point with electric field gradients, 2 runs (6 atoms): 10 s (1,125 k-points) and 13 s (2,880 k-points) on 16 vCPUs (AMD EPYC).", "r²SCAN+rVV10 single point (6 atoms, 576 k-points): 21 s on 4 vCPUs (AMD EPYC).", "Together these used 7.5 vCPU-minutes."]}}